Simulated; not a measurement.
{"formula": "Cu3Sn", "space_group": "I4/mmm", "property": "orbital make-up of the electronic states", "method": {"name": "r²SCAN, with Löwdin's projections of the states", "program": "our DFT code", "known_error": "In our tests on 61 crystals, our DFT code and VASP agreed within 0.05 eV on a centre and 1 point on a share nine times in ten, but another choice of orbitals often changes a share by 10 to 60% of itself, and typically moves a centre by 0.1 eV, or by 0.3 for an early metal's d and 0.7 for a metal's p."}, "notes": ["Our DFT code projects the states on free atoms' orbitals, made orthogonal by Löwdin's method, and our own script averages over energy, so counts and shares are approximate.", "A shell's centre is the mean energy of the middle 80% of its filled states, over all its element's atoms, and its marks are the means around their 10% and 90% points. Its count includes its share of the bonds, so a formally empty shell has one too.", "Energies are from the Fermi level, and states are counted down to −12 eV, or −17 for Sn 5s and Sn 5p. A shell may have gaps between its marks, so its centre is a mean and needn't be a level. Weight in a distant band can pull a mark far out, and the centre too.", "Densities of states are of both spins, and are converged to about 5%, except beside narrow peaks and in dips. Those at the Fermi level are averaged over about 0.1 eV, so beside a steep edge they take in its tail.", "The rest of the states lies in shells that aren't named, such as most elements' outer s, or in no orbital, as between the atoms. Most metals' empty p shells aren't projected on, so their neighbours' counts and shares take in part of that weight.", "These states are calculated without spin–orbit coupling, which would split Sn 5p.", "The remaining notes are on the crystal's structure and ground state.", "r²SCAN puts grey tin, the reference for Sn, about 0.1 eV per atom too far below white tin, the metal (against the real difference in Mehl et al., arXiv:2010.07168). So a metal's formation energy can be about 0.1 eV too high for each Sn atom, as our fit to measured intermetallics also finds, with a wide scatter. That changes its energy above the hull only where elemental Sn is a competing phase."], "caution": "The crystal's structure or ground state is in some doubt; see the notes after the results.", "structure": {"cell": {"a": 3.851, "c": 7.552}, "sites": [["Cu", "2a", 0, 0, 0], ["Cu", "4d", 0, 0.5, 0.25], ["Sn", "2b", 0, 0, 0.5]], "relaxed_in": "r²SCAN", "starting_structure": "a calculated one from the Alexandria database"}, "values": {"filled_shells": {"Cu 3d": {"electrons_per_atom": 9.8, "centre_eV": -3.51, "lower_mark_eV": -4.7, "upper_mark_eV": -2.5}, "Sn 5s": {"electrons_per_atom": 1.5, "centre_eV": -8.42, "lower_mark_eV": -10.8, "upper_mark_eV": -2.0}, "Sn 5p": {"electrons_per_atom": 3.4, "centre_eV": -4.21, "lower_mark_eV": -7.2, "upper_mark_eV": -0.8}}, "states_at_the_fermi_level_per_eV_per_atom": 0.22, "mean_states_per_eV_per_atom_in_ranges_from_the_fermi_level": {"−1.5 to 0 eV": 0.31, "−0.3 to 0 eV": 0.22, "0 to 0.3 eV": 0.23, "0 to 1.5 eV": 0.28}, "shares_at_the_fermi_level_percent": {"Sn 5p": 44, "Cu 3d": 24, "Sn 5s": 6, "the rest": 25}, "states_at_the_fermi_level_per_eV_per_atom_of_its_element": {"Cu 3d": 0.071, "Sn 5s": 0.056, "Sn 5p": 0.39}}, "ground_state": {"method": "r²SCAN", "program": "our DFT code", "energy_above_hull_meV_per_atom": 68, "magnetic_order": "none"}, "notes_on_the_results": {"notes": ["Within 1.5 eV of the Fermi level the density of states, per eV and atom and averaged over about 0.1 eV, is highest (0.43) at the lower end of that range. Within 1.5 eV of the Fermi level it is lowest (0.22) at −0.20 eV.", "The remaining notes are on the crystal's structure and ground state.", "Another structure of this formula, one from the Materials Project in space group P6_3/mmc, lies 41 meV per atom below the crystal."]}, "run_times": {"this_property": ["Our DFT code, r²SCAN single point with density of states (4 atoms, 10×10×10 k-mesh, 19×19×19 k-mesh for the density of states): 17 s on 4 vCPUs (AMD EPYC)."]}}